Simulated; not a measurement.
{"formula": "Na3WO4Cl", "space_group": "P4/nmm", "property": "band gap under pressure", "method": {"name": "r²SCAN, from cells of slightly less and more volume with the shape and atoms relaxed, at 0 K", "program": "dft", "known_error": "In our tests of r²SCAN on nine mostly stiff crystals without moments, the gap's dE/d ln V was on average 1.0 eV from the measured one and its dE/dP 7 meV per GPa, though a soft crystal's error per GPa can be many times that."}, "notes": ["The slopes leave out spin–orbit coupling, which can change them.", "The remaining notes are on the crystal's structure and ground state.", "In a wide-gap oxide of Ti, V, Nb, Ta, Mo or W, the gap in r²SCAN is typically 0 to 15% below the measured edge of absorption, by our tests."], "structure": {"origin_choice": 2, "cell": {"a": 7.466, "c": 5.31}, "sites": [["Na", "2c", 0.25, 0.25, 0.3536], ["Na", "4d", 0, 0, 0], ["W", "2b", 0.75, 0.25, 0.5], ["O", "8i", 0.25, 0.5593, 0.298], ["Cl", "2c", 0.25, 0.25, 0.8386]], "relaxed_in": "r²SCAN", "starting_structure": "a measured one from the Crystallography Open Database"}, "values": {"gap_slope_with_pressure_meV_per_GPa": 33.7, "gap_slope_with_log_volume_eV": -1.34, "least_direct_gap_slope_with_log_volume_eV": -1.7, "hydrostatic_bulk_modulus_GPa": 39.9}, "ground_state": {"method": "r²SCAN", "program": "dft", "energy_above_hull_meV_per_atom": 3, "band_gap_eV": 5.29, "band_gap_with_spin_orbit_eV": 5.28, "magnetic_order": "none"}, "notes_on_the_results": {"notes": ["With 2% less and more volume (steps of 0.02 in ln V), and the shape and atoms relaxed, the pressure changes by +0.84 and −0.75 GPa, which is a bulk modulus of 39.9 GPa. Each 1% of volume changes a by 0.32% and c by 0.36%.", "The r²SCAN gap changes by +24 meV when squeezed and by −29 meV when stretched, so dE/d ln V is −1.34 eV and dE/dP is 33.7 meV per GPa.", "The least direct gap changes by +33 meV when squeezed and by −35 meV when stretched, so its dE/d ln V is −1.70 eV and its dE/dP is 42.6 meV per GPa."]}, "run_times": {"this_property": ["r²SCAN relaxation in a fixed cell, 5 runs (18 atoms, 175 k-points): from 9 s (1 step) to 14 s (4 steps) on 16 vCPUs (AMD EPYC), summing to 55 s.", "r²SCAN single point with band energies, 3 runs (18 atoms, 45 k-points, bands at 32 k-points): 24 to 25 s each on 4 vCPUs (AMD EPYC), summing to 73 s.", "Together these used 20 vCPU-minutes."]}}